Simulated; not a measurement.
{"series": "A free film of a compound in the phase polar orthorhombic (Pca2₁) with (001) faces, 6 layers of cations thick, in a 1×2 cell, at its crystal's own lattice, with 1 × (O²⁻ added on the polarisation's positive face and O²⁻ taken off on its negative one) in the cell", "what_changes": "the compound", "about": "These values are gathered from the members' own records, and the series may have further members that aren't given here. A pair of members is compared in the methods that have both. The methods disagree on it if two put it in opposite orders, each by more than any stated margin, and it's otherwise too close to tell if one is within that margin. Signs are counted likewise. A percentage is null where the mean size is within the margin. Agreement between methods doesn't show that they're right.", "quantities": [{"quantity": "the mean surface energy of its two faces, in J/m²", "methods_and_checks": ["Single points, in VASP unless another code is named, on r²SCAN+rVV10 structures that the learned potential PET-MAD searched, at 0 K with static nuclei. One-shot HSE06 is HSE06's energy and levels on r²SCAN+rVV10's orbitals, without self-consistency. It hasn't been checked against measurements. A search with twice the effort, from another seed, found a lower form, by over 0.02 J/m², in 3 of 34 films with an ending or moved ions that keep their phase. The largest gain was 0.09 J/m², or 8% of their mean surface energy. The records give the forms so found, but a film with no such start may have missed as much."], "members": [{"member": "HfO2", "note": "A film that we count as having left this phase is 0.17 J/m² lower in r²SCAN+rVV10. Any faces with which it leaves its phase are passed over, so its faces needn't be those that it has at other thicknesses.", "r²SCAN+rVV10": 2.338, "r²SCAN": 2.055, "PBEsol": 1.929, "LDA": 2.223, "one-shot HSE06": 1.875, "HSE06": 1.869}, {"member": "ZrO2", "note": "A film that we count as having left this phase is 0.17 J/m² lower in r²SCAN+rVV10. Any faces with which it leaves its phase are passed over, so its faces needn't be those that it has at other thicknesses.", "r²SCAN+rVV10": 2.108, "r²SCAN": 1.848, "PBEsol": 1.742, "LDA": 2.039, "one-shot HSE06": 1.71, "HSE06": 1.709}, {"member": "Hf0.5Zr0.5O2", "note": "A film that we count as having left this phase is 0.16 J/m² lower in r²SCAN+rVV10. Any faces with which it leaves its phase are passed over, so its faces needn't be those that it has at other thicknesses.", "r²SCAN+rVV10": 2.205, "r²SCAN": 1.933, "PBEsol": 1.824, "LDA": 2.12, "one-shot HSE06": 1.778, "HSE06": 1.774}], "agreement": {"margin": 0.02, "all methods": {"on_each_member's_sign": {"agree": 3, "disagree": 0}, "on_each_pair's_order": {"agree": 3, "disagree": 0}}, "r²SCAN against r²SCAN+rVV10": {"on_each_member's_sign": {"agree": 3, "disagree": 0}, "on_each_pair's_order": {"agree": 3, "disagree": 0}, "mean_difference": -0.272, "mean_absolute_difference_as_percent_of_the_mean_size": 12.3, "mean_absolute_difference_in_changes_between_members_as_percent_of_their_mean_size": 10.0}, "PBEsol against r²SCAN+rVV10": {"on_each_member's_sign": {"agree": 3, "disagree": 0}, "on_each_pair's_order": {"agree": 3, "disagree": 0}, "mean_difference": -0.385, "mean_absolute_difference_as_percent_of_the_mean_size": 17.4, "mean_absolute_difference_in_changes_between_members_as_percent_of_their_mean_size": 18.7}, "LDA against r²SCAN+rVV10": {"on_each_member's_sign": {"agree": 3, "disagree": 0}, "on_each_pair's_order": {"agree": 3, "disagree": 0}, "mean_difference": -0.0897, "mean_absolute_difference_as_percent_of_the_mean_size": 4.0, "mean_absolute_difference_in_changes_between_members_as_percent_of_their_mean_size": 20.0}, "one-shot HSE06 against r²SCAN+rVV10": {"on_each_member's_sign": {"agree": 3, "disagree": 0}, "on_each_pair's_order": {"agree": 3, "disagree": 0}, "mean_difference": -0.429, "mean_absolute_difference_as_percent_of_the_mean_size": 19.4, "mean_absolute_difference_in_changes_between_members_as_percent_of_their_mean_size": 28.3}, "HSE06 against r²SCAN+rVV10": {"on_each_member's_sign": {"agree": 3, "disagree": 0}, "on_each_pair's_order": {"agree": 3, "disagree": 0}, "mean_difference": -0.433, "mean_absolute_difference_as_percent_of_the_mean_size": 19.5, "mean_absolute_difference_in_changes_between_members_as_percent_of_their_mean_size": 30.4}}}, {"quantity": "the film's energy over the compound's usual crystal, in meV per cation", "methods_and_checks": ["Single points, in VASP unless another code is named, on r²SCAN+rVV10 structures that the learned potential PET-MAD searched, at 0 K with static nuclei. One-shot HSE06 is HSE06's energy and levels on r²SCAN+rVV10's orbitals, without self-consistency. It hasn't been checked against measurements. A search with twice the effort, from another seed, found a lower form, by over 0.02 J/m², in 3 of 34 films with an ending or moved ions that keep their phase. The largest gain was 0.09 J/m², or 8% of their mean surface energy. The records give the forms so found, but a film with no such start may have missed as much."], "members": [{"member": "HfO2", "note": "A film that we count as having left this phase is 0.17 J/m² lower in r²SCAN+rVV10. Any faces with which it leaves its phase are passed over, so its faces needn't be those that it has at other thicknesses.", "r²SCAN+rVV10": 682.1, "r²SCAN": 621.6, "PBEsol": 585.7, "LDA": 654.4, "one-shot HSE06": 583.0, "HSE06": 581.8}, {"member": "ZrO2", "note": "A film that we count as having left this phase is 0.17 J/m² lower in r²SCAN+rVV10. Any faces with which it leaves its phase are passed over, so its faces needn't be those that it has at other thicknesses.", "r²SCAN+rVV10": 620.1, "r²SCAN": 563.1, "PBEsol": 536.0, "LDA": 606.2, "one-shot HSE06": 537.1, "HSE06": 537.4}, {"member": "Hf0.5Zr0.5O2", "note": "A film that we count as having left this phase is 0.16 J/m² lower in r²SCAN+rVV10. Any faces with which it leaves its phase are passed over, so its faces needn't be those that it has at other thicknesses.", "r²SCAN+rVV10": 646.0, "r²SCAN": 587.2, "PBEsol": 557.4, "LDA": 626.9, "one-shot HSE06": 555.9, "HSE06": 555.1}], "agreement": {"margin": 3.0, "all methods": {"on_each_member's_sign": {"agree": 3, "disagree": 0}, "on_each_pair's_order": {"agree": 3, "disagree": 0}}, "r²SCAN against r²SCAN+rVV10": {"on_each_member's_sign": {"agree": 3, "disagree": 0}, "on_each_pair's_order": {"agree": 3, "disagree": 0}, "mean_difference": -58.8, "mean_absolute_difference_as_percent_of_the_mean_size": 9.0, "mean_absolute_difference_in_changes_between_members_as_percent_of_their_mean_size": 5.6}, "PBEsol against r²SCAN+rVV10": {"on_each_member's_sign": {"agree": 3, "disagree": 0}, "on_each_pair's_order": {"agree": 3, "disagree": 0}, "mean_difference": -89.7, "mean_absolute_difference_as_percent_of_the_mean_size": 13.8, "mean_absolute_difference_in_changes_between_members_as_percent_of_their_mean_size": 19.8}, "LDA against r²SCAN+rVV10": {"on_each_member's_sign": {"agree": 3, "disagree": 0}, "on_each_pair's_order": {"agree": 3, "disagree": 0}, "mean_difference": -20.2, "mean_absolute_difference_as_percent_of_the_mean_size": 3.1, "mean_absolute_difference_in_changes_between_members_as_percent_of_their_mean_size": 22.3}, "one-shot HSE06 against r²SCAN+rVV10": {"on_each_member's_sign": {"agree": 3, "disagree": 0}, "on_each_pair's_order": {"agree": 3, "disagree": 0}, "mean_difference": -90.7, "mean_absolute_difference_as_percent_of_the_mean_size": 14.0, "mean_absolute_difference_in_changes_between_members_as_percent_of_their_mean_size": 26.0}, "HSE06 against r²SCAN+rVV10": {"on_each_member's_sign": {"agree": 3, "disagree": 0}, "on_each_pair's_order": {"agree": 3, "disagree": 0}, "mean_difference": -91.3, "mean_absolute_difference_as_percent_of_the_mean_size": 14.1, "mean_absolute_difference_in_changes_between_members_as_percent_of_their_mean_size": 28.4}}}, {"quantity": "the film's gap, in eV", "methods_and_checks": ["Single points, in VASP unless another code is named, on r²SCAN+rVV10 structures that the learned potential PET-MAD searched, at 0 K with static nuclei. One-shot HSE06 is HSE06's energy and levels on r²SCAN+rVV10's orbitals, without self-consistency. The crystals' ionisation energies in HSE06, one-shot or self-consistent, against 9 from photoemission on oxides and GaN: 7% off on average (our mark is 10%), and 3 are too large in size; the changes between them are 71% off (mark 50%), and 24 of 27 go the right way. This missed our marks. A search with twice the effort, from another seed, found a lower form, by over 0.02 J/m², in 3 of 34 films with an ending or moved ions that keep their phase. The largest gain was 0.09 J/m², or 8% of their mean surface energy. The records give the forms so found, but a film with no such start may have missed as much. One-shot gaps are wider than self-consistent ones by 10% in TiO2, 32% in CeO2, and within 5% of them in our other compounds that had both."], "members": [{"member": "HfO2", "note": "A film that we count as having left this phase is 0.17 J/m² lower in r²SCAN+rVV10. Any faces with which it leaves its phase are passed over, so its faces needn't be those that it has at other thicknesses.", "r²SCAN+rVV10": 4.23, "one-shot HSE06": 5.37, "HSE06": 5.28}, {"member": "ZrO2", "note": "A film that we count as having left this phase is 0.17 J/m² lower in r²SCAN+rVV10. Any faces with which it leaves its phase are passed over, so its faces needn't be those that it has at other thicknesses.", "r²SCAN+rVV10": 3.86, "one-shot HSE06": 5.04, "HSE06": 4.95}, {"member": "Hf0.5Zr0.5O2", "note": "A film that we count as having left this phase is 0.16 J/m² lower in r²SCAN+rVV10. Any faces with which it leaves its phase are passed over, so its faces needn't be those that it has at other thicknesses.", "r²SCAN+rVV10": 3.9, "one-shot HSE06": 5.09, "HSE06": 5.0}], "agreement": {"margin": 0.05, "all methods": {"on_each_member's_sign": {"agree": 3, "disagree": 0}, "on_each_pair's_order": {"agree": 2, "disagree": 0, "too_close_to_tell": 1}}, "one-shot HSE06 against r²SCAN+rVV10": {"on_each_member's_sign": {"agree": 3, "disagree": 0}, "on_each_pair's_order": {"agree": 2, "disagree": 0, "too_close_to_tell": 1}, "mean_difference": 1.17, "mean_absolute_difference_as_percent_of_the_mean_size": 29.3, "mean_absolute_difference_in_changes_between_members_as_percent_of_their_mean_size": 13.5}, "HSE06 against r²SCAN+rVV10": {"on_each_member's_sign": {"agree": 3, "disagree": 0}, "on_each_pair's_order": {"agree": 2, "disagree": 0, "too_close_to_tell": 1}, "mean_difference": 1.08, "mean_absolute_difference_as_percent_of_the_mean_size": 27.0, "mean_absolute_difference_in_changes_between_members_as_percent_of_their_mean_size": 13.5}}}, {"quantity": "the crystal's ionisation energy through the film's faces, as their mean, in eV", "methods_and_checks": ["Single points, in VASP unless another code is named, on r²SCAN+rVV10 structures that the learned potential PET-MAD searched, at 0 K with static nuclei. One-shot HSE06 is HSE06's energy and levels on r²SCAN+rVV10's orbitals, without self-consistency. The crystals' ionisation energies in HSE06, one-shot or self-consistent, against 9 from photoemission on oxides and GaN: 7% off on average (our mark is 10%), and 3 are too large in size; the changes between them are 71% off (mark 50%), and 24 of 27 go the right way. This missed our marks. A search with twice the effort, from another seed, found a lower form, by over 0.02 J/m², in 3 of 34 films with an ending or moved ions that keep their phase. The largest gain was 0.09 J/m², or 8% of their mean surface energy. The records give the forms so found, but a film with no such start may have missed as much. One-shot gaps are wider than self-consistent ones by 10% in TiO2, 32% in CeO2, and within 5% of them in our other compounds that had both."], "members": [{"member": "HfO2", "note": "A film that we count as having left this phase is 0.17 J/m² lower in r²SCAN+rVV10. Any faces with which it leaves its phase are passed over, so its faces needn't be those that it has at other thicknesses.", "r²SCAN+rVV10": 7.9, "one-shot HSE06": 8.65, "HSE06": 8.67}, {"member": "ZrO2", "note": "A film that we count as having left this phase is 0.17 J/m² lower in r²SCAN+rVV10. Any faces with which it leaves its phase are passed over, so its faces needn't be those that it has at other thicknesses.", "r²SCAN+rVV10": 7.68, "one-shot HSE06": 8.43, "HSE06": 8.45}, {"member": "Hf0.5Zr0.5O2", "note": "A film that we count as having left this phase is 0.16 J/m² lower in r²SCAN+rVV10. Any faces with which it leaves its phase are passed over, so its faces needn't be those that it has at other thicknesses.", "r²SCAN+rVV10": 7.81, "one-shot HSE06": 8.56, "HSE06": 8.56}], "agreement": {"margin": 0.05, "all methods": {"on_each_member's_sign": {"agree": 3, "disagree": 0}, "on_each_pair's_order": {"agree": 3, "disagree": 0}}, "one-shot HSE06 against r²SCAN+rVV10": {"on_each_member's_sign": {"agree": 3, "disagree": 0}, "on_each_pair's_order": {"agree": 3, "disagree": 0}, "mean_difference": 0.75, "mean_absolute_difference_as_percent_of_the_mean_size": 9.6, "mean_absolute_difference_in_changes_between_members_as_percent_of_their_mean_size": 0.0}, "HSE06 against r²SCAN+rVV10": {"on_each_member's_sign": {"agree": 3, "disagree": 0}, "on_each_pair's_order": {"agree": 3, "disagree": 0}, "mean_difference": 0.763, "mean_absolute_difference_as_percent_of_the_mean_size": 9.8, "mean_absolute_difference_in_changes_between_members_as_percent_of_their_mean_size": 9.1}}}, {"quantity": "the mean surface stress, in N/m", "methods_and_checks": ["Single points, in VASP unless another code is named, on r²SCAN+rVV10 structures that the learned potential PET-MAD searched, at 0 K with static nuclei. One-shot HSE06 is HSE06's energy and levels on r²SCAN+rVV10's orbitals, without self-consistency. It hasn't been checked against measurements. A search with twice the effort, from another seed, found a lower form, by over 0.02 J/m², in 3 of 34 films with an ending or moved ions that keep their phase. The largest gain was 0.09 J/m², or 8% of their mean surface energy. The records give the forms so found, but a film with no such start may have missed as much."], "members": [{"member": "HfO2", "note": "A film that we count as having left this phase is 0.17 J/m² lower in r²SCAN+rVV10. Any faces with which it leaves its phase are passed over, so its faces needn't be those that it has at other thicknesses.", "r²SCAN+rVV10": 0.72}, {"member": "ZrO2", "note": "A film that we count as having left this phase is 0.17 J/m² lower in r²SCAN+rVV10. Any faces with which it leaves its phase are passed over, so its faces needn't be those that it has at other thicknesses.", "r²SCAN+rVV10": 0.77}, {"member": "Hf0.5Zr0.5O2", "note": "A film that we count as having left this phase is 0.16 J/m² lower in r²SCAN+rVV10. Any faces with which it leaves its phase are passed over, so its faces needn't be those that it has at other thicknesses.", "r²SCAN+rVV10": 0.81}]}, {"quantity": "the vacuum's level beside the polarisation's negative face, over that beside its positive one, in eV", "methods_and_checks": ["Single points, in VASP unless another code is named, on r²SCAN+rVV10 structures that the learned potential PET-MAD searched, at 0 K with static nuclei. One-shot HSE06 is HSE06's energy and levels on r²SCAN+rVV10's orbitals, without self-consistency. It hasn't been checked against measurements. A search with twice the effort, from another seed, found a lower form, by over 0.02 J/m², in 3 of 34 films with an ending or moved ions that keep their phase. The largest gain was 0.09 J/m², or 8% of their mean surface energy. The records give the forms so found, but a film with no such start may have missed as much."], "members": [{"member": "HfO2", "note": "A film that we count as having left this phase is 0.17 J/m² lower in r²SCAN+rVV10. Any faces with which it leaves its phase are passed over, so its faces needn't be those that it has at other thicknesses.", "r²SCAN+rVV10": 0.53, "r²SCAN": 0.52, "PBEsol": 0.48, "LDA": 0.49}, {"member": "ZrO2", "note": "A film that we count as having left this phase is 0.17 J/m² lower in r²SCAN+rVV10. Any faces with which it leaves its phase are passed over, so its faces needn't be those that it has at other thicknesses.", "r²SCAN+rVV10": 0.55, "r²SCAN": 0.55, "PBEsol": 0.51, "LDA": 0.52}, {"member": "Hf0.5Zr0.5O2", "note": "A film that we count as having left this phase is 0.16 J/m² lower in r²SCAN+rVV10. Any faces with which it leaves its phase are passed over, so its faces needn't be those that it has at other thicknesses.", "r²SCAN+rVV10": 0.64, "r²SCAN": 0.64, "PBEsol": 0.59, "LDA": 0.6}], "agreement": {"margin": 0.05, "all methods": {"on_each_member's_sign": {"agree": 3, "disagree": 0}, "on_each_pair's_order": {"agree": 2, "disagree": 0, "too_close_to_tell": 1}}, "r²SCAN against r²SCAN+rVV10": {"on_each_member's_sign": {"agree": 3, "disagree": 0}, "on_each_pair's_order": {"agree": 2, "disagree": 0, "too_close_to_tell": 1}, "mean_difference": -0.00333, "mean_absolute_difference_as_percent_of_the_mean_size": 0.6, "mean_absolute_difference_in_changes_between_members_as_percent_of_their_mean_size": 9.1}, "PBEsol against r²SCAN+rVV10": {"on_each_member's_sign": {"agree": 3, "disagree": 0}, "on_each_pair's_order": {"agree": 2, "disagree": 0, "too_close_to_tell": 1}, "mean_difference": -0.0467, "mean_absolute_difference_as_percent_of_the_mean_size": 8.1, "mean_absolute_difference_in_changes_between_members_as_percent_of_their_mean_size": 9.1}, "LDA against r²SCAN+rVV10": {"on_each_member's_sign": {"agree": 3, "disagree": 0}, "on_each_pair's_order": {"agree": 2, "disagree": 0, "too_close_to_tell": 1}, "mean_difference": -0.0367, "mean_absolute_difference_as_percent_of_the_mean_size": 6.4, "mean_absolute_difference_in_changes_between_members_as_percent_of_their_mean_size": 9.1}}}, {"quantity": "the polar shift in the film's middle, as a percentage of the crystal's", "methods_and_checks": ["Single points, in VASP unless another code is named, on r²SCAN+rVV10 structures that the learned potential PET-MAD searched, at 0 K with static nuclei. One-shot HSE06 is HSE06's energy and levels on r²SCAN+rVV10's orbitals, without self-consistency. It hasn't been checked against measurements. A search with twice the effort, from another seed, found a lower form, by over 0.02 J/m², in 3 of 34 films with an ending or moved ions that keep their phase. The largest gain was 0.09 J/m², or 8% of their mean surface energy. The records give the forms so found, but a film with no such start may have missed as much."], "members": [{"member": "HfO2", "note": "A film that we count as having left this phase is 0.17 J/m² lower in r²SCAN+rVV10. Any faces with which it leaves its phase are passed over, so its faces needn't be those that it has at other thicknesses.", "r²SCAN+rVV10": 111.0}, {"member": "ZrO2", "note": "A film that we count as having left this phase is 0.17 J/m² lower in r²SCAN+rVV10. Any faces with which it leaves its phase are passed over, so its faces needn't be those that it has at other thicknesses.", "r²SCAN+rVV10": 111.0}, {"member": "Hf0.5Zr0.5O2", "note": "A film that we count as having left this phase is 0.16 J/m² lower in r²SCAN+rVV10. Any faces with which it leaves its phase are passed over, so its faces needn't be those that it has at other thicknesses.", "r²SCAN+rVV10": 111.0}]}]}